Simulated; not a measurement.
{"property": "binding of a point defect to a dislocation", "host": "ZnTe", "host_structure": "zinc-blende", "dislocation": "30° Shockley partial", "burgers_vector": "1/6⟨112⟩, 2.50 Å long", "line": "⟨110⟩", "glide_plane": "{111}", "core": "Te core", "form": "a bonding that the learned potential proposed", "defect": "Mg in place of Zn", "series": ["Substitutes for Zn, and its vacancy, at the 30° Shockley partial (Te core) in ZnTe, by defect", "Mg in place of Zn at the dislocations of ZnTe, by dislocation"], "definition": "The defect's energy in the perfect crystal less that at its best place found at the core, each over the same cell without it, so that a positive value means attraction. The defect is defined by the atoms added and removed, and may take any shape. The main value has the Fermi level at the middle of each method's own gap, and on each side the charge that HSE06 makes stable there, among those found. The cores' own bands keep their filling.", "cell": "A periodic cell of 576 atoms, 17.3 Å long along the line, has two straight dislocations of opposite sign, joined by a ribbon of intrinsic stacking fault. Each lies 21 Å from the nearest other, and the cell was strained to cancel its mean stress, except along the line. The two cores are chemically unlike, and can carry opposite charges, which shifts each one's electrostatic potential. One dislocation takes the defect.", "method": "Plane-wave PAW DFT in our DFT code, at 0 K, with no vibrations or spin–orbit coupling. Every run has a cutoff of 330 eV (the middle of its fade, and below the program's default for many elements), with our DFT code's larger frozen core for Te, and Gaussian smearing of 0.01 eV. r²SCAN relaxed the structures, at its own lattice. The values in HSE06 and a dielectric-dependent r²SCAN hybrid (12.7% exact exchange, which is 1/ε∞ in r²SCAN) are single points on those. Each supercell's energy follows our DFT code's search for lower electronic states, magnetic ones included. The reference is a perfect supercell of 576 atoms with the same length along the line. Forces are under 0.02 eV/Å, at the k-point (¼, ¼, ¼). Charged cells have Kumagai and Oba's correction, with r²SCAN's static permittivity (a mean of 10.5), and the two cells are aligned by the potential at the atoms farthest from the cores. A charge counts only where our own test finds its carriers bound to the defect, and not spread through the cell or along a core. A carrier that only a hybrid's own relaxation would trap is missed.", "search": "At the core the learned potential PET-MAD made 62 relaxations, from unlike sites and from random leaps. At each charge of the main search another learned potential relaxed 42 starts. DFT relaxed 23 structures: the lowest of those and some sites picked for their strain or bonding, and at other charges its own lowest and some with a bond opened. The perfect crystal was searched likewise, with 4 in DFT.", "known_errors": "This kind of calculation missed its small check against measurements. In Si, r²SCAN binds neutral O 44% and neutral B 90% more strongly than measured, and neutral Au 53% more weakly, though measurements average over sites. A weaker check of sites, mostly against images of nitride alloys, passed with 9 of 10: in eight cases in GaN, AlN and diamond (four from one experiment) r²SCAN puts the solute on the observed side of the core, as its size alone would, and in GaN it picks the dislocation that gathers more Al, but not the one that gathers more Mg. Binding energies in other hosts, and the charge levels, are unchecked. In 15 repeats, a cell with 1.8 times the atoms changed r²SCAN's binding by 0.025 eV (3%) on average, and by up to 0.08 eV (20%) for a charged dopant in GaAs. In 5, a longer line changed it by 0.016 eV (1%) on average. In 29 random cases, two searches from different seeds, one twice as wide and neither with exchanges of atoms, gave main values within 0.05 eV in 25. For a vacancy and an interstitial in SiC they differed by 0.6 and 0.7 eV (19 and 66%). In 6 cases the energy at some charge differed by over 0.1 eV, so the other charges and the levels are less sure. On 67 bindings in 14 semiconductors, r²SCAN in VASP differed by 0.024 eV (2%) on average, and at most by 0.18 eV (43%), for Cu in InP. That leaves out five in which VASP ended in another spin state, and those in which it gave no value. In 58 tests of r²SCAN, PBEsol and RPBE on small cells, these settings gave forces within 0.5% of those at 600 eV with the default cores.", "charge": {"at_the_core": 0, "in_the_perfect_crystal": 0}, "binding_energy_eV": {"r²SCAN": 0.18, "HSE06": 0.16, "dielectric-dependent r²SCAN hybrid": 0.18}, "by_charge": {"+3": {"r²SCAN at the core": "4 Te at 2.74–2.91 Å, 1.0 μB, but not stable while the clean core is neutral, so the core itself may hold these carriers", "r²SCAN in the perfect crystal": "not calculated"}, "+2": {"r²SCAN at the core": "4 Te at 2.72–2.94 Å, 0.0 μB, but not stable while the clean core is neutral, so the core itself may hold these carriers", "r²SCAN in the perfect crystal": "leaves holes in a band"}, "+1": {"r²SCAN at the core": "4 Te at 2.71–2.89 Å, 1.0 μB, but not stable while the clean core is neutral, so the core itself may hold these carriers", "r²SCAN in the perfect crystal": "not calculated"}, "0": {"r²SCAN at the core": "4 Te at 2.75–2.85 Å, 0.0 μB", "r²SCAN in the perfect crystal": "4 Te at 2.76 Å, 0.0 μB", "binding_eV": {"r²SCAN": 0.18, "HSE06": 0.16}}, "−2": {"r²SCAN at the core": "changes the other dislocation's bonds, probably by passing carriers to it", "r²SCAN in the perfect crystal": "leaves electrons in a band"}}, "charge_levels": {"about": "Transitions between the charges that count, in eV above the perfect crystal's valence edge, so with no shallow, hydrogen-like ones. HSE06 has only the charges that r²SCAN makes stable, or nearly so, in or near its gap, at the core or in the crystal. The core's are given only within the window in which the clean core stays neutral, as judged by the clean array's bands and by opening or forming a bond to trap two carriers, with like trials of one. Here it's narrowed by a deeper trap, which separate runs found by relaxing a guest's charged form without the guest.", "r²SCAN": {"crystal's_gap": 1.8, "in_the_perfect_crystal": "none found", "window": [0.48, 1.64], "at_the_core": "none found", "binding_eV_with_the_Fermi_level_at_the_window's_ends": [0.18, 0.18]}, "HSE06": {"crystal's_gap": 2.24, "in_the_perfect_crystal": "none found", "window": [0.8, 2.08], "at_the_core": "none found", "binding_eV_with_the_Fermi_level_at_the_window's_ends": [0.16, 0.16]}}, "by_place": {"about": "r²SCAN's binding at each unlike place that it relaxed, with the charge 0 there and in the perfect crystal.", "columns": ["x from the core's middle (Å)", "y", "the clean site's volume (% over the crystal's)", "nearest atoms", "binding (eV)"], "rows": [[-1.5, 3.8, 3.4, "4 Te at 2.75–2.85 Å", 0.18], [2.2, 3.8, 4.3, "4 Te at 2.76–2.82 Å", 0.16], [0.1, 0.3, -2.0, "4 Te at 2.70–2.92 Å", 0.13], [-0.7, 0.3, -2.2, "4 Te at 2.70–2.90 Å", 0.12], [-0.2, 0.2, -2.0, "5 Te at 2.71–3.23 Å", 0.03], [11.7, -10.1, 0.0, "4 Te at 2.76 Å", 0.0, "between the dislocations"]]}, "structures_in_r²SCAN": {"about": "Of the main states. Atoms are given in Å from the guest, with z along the line, and at the core y normal to {111}. The crystal's nearest neighbours are 2.65 Å apart. A Löwdin charge depends on its basis, and suits only a comparison of the two places.", "clean_core": {"period_ang": 8.65, "in_8.65_ang_of_line": {"rings_of_3_4_5_or_7_atoms": {"4": 1}, "atoms_without_their_four_usual_neighbours": {"Te bonded to 3 Zn": 2}}, "shortest_and_longest_bonds_ang": {"Zn–Te": [2.56, 2.75]}, "least_and_greatest_bond_angle_deg": [84, 134]}, "at_the_core": {"ang_from_the_core's_middle": 4.1, "side": "away from the extra half-plane (stretched)", "clean_site's_Voronoi_volume_percent_over_the_crystal's": 3.4, "clean_site's_neighbours": {"Te": 4}, "nearest_atoms": "4 Te at 2.75–2.85 Å", "ang_off_its_site": 0.07, "host_atoms_that_moved_over_0.3_bonds": 0, "Lowdin_charge_e": 1.36, "moment_added_to_the_cell_muB": 0.0, "atoms": ["Mg 0.00 0.00 0.00", "Te 1.28 -0.79 -2.31", "Te -2.70 -0.71 -0.29", "Te 1.44 -0.80 2.29", "Te 0.02 2.85 -0.02", "Te -0.48 -4.23 -0.51", "Zn 0.04 0.18 4.29", "Zn 3.81 0.07 -2.00", "Zn -3.86 0.23 1.89", "Zn 0.71 -3.44 -2.65", "Zn 0.02 0.18 -4.42", "Zn -1.24 3.75 2.10", "Zn 2.53 3.71 0.10", "Zn -2.90 -3.37 -0.65", "Zn -1.23 3.73 -2.21", "Zn 3.89 0.17 2.37", "Zn -3.86 0.24 -2.46", "Zn 1.88 -3.47 2.64"]}, "in_the_perfect_crystal": {"nearest_atoms": "4 Te at 2.76 Å", "ang_off_its_site": 0.0, "host_atoms_that_moved_over_0.3_bonds": 0, "Lowdin_charge_e": 1.36, "moment_added_to_the_cell_muB": 0.0, "relaxation_volume_from_the_cell's_pressure_ang3": 9.9, "atoms": ["Mg 0.00 0.00 0.00", "Te 1.30 -0.92 -2.25", "Te 1.30 -0.92 2.25", "Te -2.60 -0.92 0.00", "Te 0.00 2.76 0.00", "Zn 0.00 0.00 4.35", "Zn 0.00 0.00 -4.35", "Zn -1.26 3.56 -2.18", "Zn 2.52 3.56 0.00", "Zn -1.26 3.56 2.18", "Zn -3.78 0.00 -2.18", "Zn -3.78 0.00 2.18", "Zn 3.78 0.00 -2.18", "Zn 3.78 0.00 2.18", "Zn -2.52 -3.56 0.00", "Zn 1.26 -3.56 -2.18", "Zn 1.26 -3.56 2.18"]}}, "run_times": ["r²SCAN relaxation of the host alone in the dipole's cell, with a search for lower electronic states, in our DFT code (576 atoms): 57 s on one H100.", "a search of a defect's sites and shapes, with the learned potential PET-MAD, 2 runs (576 atoms): 192 to 236 s each on 16 vCPUs (AMD EPYC 9755).", "r²SCAN relaxation of the defect in the dipole's cell, with a search for lower electronic states, in our DFT code, 23 runs (576 atoms): 61 to 416 s each on one H100.", "relaxations with a learned potential, and not DFT, 8 runs (576 atoms): 4 to 10 s each on one shared H100.", "r²SCAN relaxation of the host after the guest has left, in the dipole's cell, with a search for lower electronic states, in our DFT code, 6 runs (576 atoms): 62 to 86 s each on one H100.", "HSE06 single point of the defect in the dipole's cell, with a search for lower electronic states, in our DFT code, 5 runs (576 atoms): 131 to 144 s each on one H100.", "HSE06 single point of the host alone in the dipole's cell, with a search for lower electronic states, in our DFT code (576 atoms): 124 s on one H100.", "r²SCAN relaxation of carriers that the clean core traps, in the dipole's cell, with a search for lower electronic states, in our DFT code, 7 runs (576 atoms): 152 to 400 s each on one H100.", "HSE06 single point of carriers that the clean core traps, in the dipole's cell, with a search for lower electronic states, in our DFT code, 2 runs (576 atoms): 153 to 161 s each on one H100.", "dielectric-dependent r²SCAN hybrid single point of the defect in the dipole's cell, with a search for lower electronic states, in our DFT code (576 atoms): 191 s on one H100.", "dielectric-dependent r²SCAN hybrid single point of the host alone in the dipole's cell, with a search for lower electronic states, in our DFT code (576 atoms): 190 s on one H100.", "r²SCAN relaxation of the host alone in the perfect supercell, with a search for lower electronic states, in our DFT code (576 atoms): 49 s on one H100.", "r²SCAN relaxation of the defect in the perfect supercell, with a search for lower electronic states, in our DFT code, 4 runs (576 atoms): 56 to 74 s each on one H100.", "HSE06 single point of the defect in the perfect supercell, with a search for lower electronic states, in our DFT code (576 atoms): 136 s on one H100.", "HSE06 single point of the host alone in the perfect supercell, with a search for lower electronic states, in our DFT code (576 atoms): 127 s on one H100.", "dielectric-dependent r²SCAN hybrid single point of the defect in the perfect supercell, with a search for lower electronic states, in our DFT code (576 atoms): 193 s on one H100.", "dielectric-dependent r²SCAN hybrid single point of the host alone in the perfect supercell, with a search for lower electronic states, in our DFT code (576 atoms): 191 s on one H100."]}